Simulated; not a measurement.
{"formula": "YbPt", "space_group": "Pnma", "property": "altermagnetism and spin splitting", "method": {"name": "r²SCAN", "program": "dft", "known_error": "Its classing of a given order agreed with a second analysis for all 137 antiferromagnets in our tests, so it is as sure as the calculated order and structure."}, "notes": ["These values belong to the calculated collinear order, which may well not be the real one, and another order would have others.", "In the calculated order, spins are opposed in half of the Yb–Yb pairs at 3.68 Å and in half at 3.70 Å. The real crystal's pattern can be another.", "The values leave out spin–orbit coupling.", "The remaining notes are on the crystal's structure and ground state.", "A real form can lie above another if it is made at high pressure or temperature. DFT can also misrank two forms, as r²SCAN puts rutile above anatase, and hcp Co above bcc.", "r²SCAN binds trivalent Yb too weakly, by about 0.6 eV for each Yb atom beyond its usual error, and divalent YbCl₂ by 0.4, in our tests against measurement. It also puts Yb's filled 4f levels too high, which narrows the gap of a compound of divalent Yb or closes it.", "r²SCAN can give a metal moments that are too large, or that the real one lacks, and can choose the wrong order."], "caution": "Some of these results are doubtful; see the notes after them.", "structure": {"cell": {"a": 7.158, "b": 4.333, "c": 5.603}, "sites": [["Yb", "4c", 0.1807, 0.25, 0.1364], ["Pt", "4c", 0.0412, 0.25, 0.6508]], "relaxed_in": "r²SCAN", "starting_structure": "a measured one from the Crystallography Open Database"}, "values": {"is_altermagnet": false, "largest_spin_moment_within_a_sphere_μB": 0.41, "best_other_order_less_best_altermagnet_meV_per_magnetic_atom": -0.3}, "ground_state": {"method": "r²SCAN", "program": "dft", "energy_above_hull_meV_per_atom": 7, "magnetic_order": "antiferromagnetic", "kind_of_order_is_decided_in_this_method": false}, "notes_on_the_results": {"notes": ["It isn't an altermagnet, since a translation takes one spin's atoms to the other's, which makes the two spins' bands the same at every k-point. Of the orders that were searched, the best altermagnet lies within 4 meV per Yb of it, which is too close to rank. That compares the best order of each sort on the structure and k-points of the search's rougher runs, and so leaves out what each gains by relaxing.", "The remaining notes are on the crystal's structure and ground state.", "Its volume ends 5% larger than in the measured structure from which it began, which is beyond the usual error.", "The crystal lies 7 meV per atom above another structure of this formula, one built by analogy with a form of CePt, in space group Cmcm.", "The magnetic order is undecided, since the lowest states are too close to rank with confidence.", "Spin–orbit coupling takes the ground state's largest spin moment from 0.41 to 0.28 μB."]}}